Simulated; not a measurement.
{"material": "amorphous As₁₁Ge₅Se₈₄", "family": "selector and phase-change alloys", "design": {"base": "Se", "second": "Ge", "second_percent": 5, "third": "As", "third_percent": 11, "fourth": null, "fourth_percent": 0}, "nominal_atomic_percent": {"As": 11.0, "Ge": 5.0, "Se": 84.0}, "method": "One cell of this glass, which learned potentials quenched from the melt and DFT then relaxed. One cell's values scatter about the glass's. The melts were cooled under a load, which was chosen to bring six trial glasses near their measured densities. So fast a quench leaves more disorder than a real glass has, and the composition may really crystallise or unmix. VASP then calculated the cells in r²SCAN+rVV10 at one k-point, without spin. A cell counts as relaxed if no force is over 0.15 eV/Å. A learned potential proposes how the ions follow a strain or a field, and directions in which it slides are pinned. That can leave one cell's modulus a fifth too high. The moduli are Voigt's averages, an upper bound. Neighbours are counted within 0.4 Å of the sum of their covalent radii but not across four-membered rings, and their means are over the atoms. The mean bond length averages each kind of bond's median. The formation energy is from the elements' crystals and molecules, whose runs had their own cutoff and k-meshes, with no correction. The electrons' responses are plain r²SCAN's. The spectrum is of independent electrons on a finer mesh, with the empty bands raised by HSE06's shift. Tauc's line is fitted where α is 100,000 to 400,000 per cm. The index is at 1550 nm, from that spectrum alone. The index leaves out the defects' absorption, below the Tauc gap or under 0.25 eV in r²SCAN. A nearly gapless cell's index can be a fifth from the others'.", "check_against_measurements": {"summary": "Against measurements on chalcogenide films and glasses, this method's mean error, and its root-mean-square error in a change, were: density 3% low and 4% (32 cases, and 1 with no value); Young's modulus 14% low and 20% (32 cases); index 7% high and 11% (18 cases); dielectric constant κ 4% high and 24% (8 cases, and 2 with no value); Tauc gap 22% low and 29% (27 cases). Over amorphous materials of all sorts, they were 1% high and 2% for 50 bond lengths, and 1% high and 13% for 53 coordination numbers. Between like materials the Tauc gap did no better than predicting no change. There were too few cases to judge dielectric constant κ. No formation energy or thermal conductivity was compared.", "properties": {"density": {"bar": "met", "least_change_taken_as_resolved": "10%"}, "Young's modulus": {"bar": "missed, with an error in a change of 20%, against a bar of 13% and 44% for predicting no change", "least_change_taken_as_resolved": "22%"}, "refractive index": {"bar": "missed, with an error in a change of 11%, against a bar of 3.5% and 22% for predicting no change", "least_change_taken_as_resolved": "13%"}, "mean bond length": {"bar": "missed, with an error in a change of 2.7% among films, against a bar of 2% and 22% for predicting no change", "least_change_taken_as_resolved": "4%"}, "mean coordination number": {"bar": "missed, with an error in a change of 13% (15% among films), against a bar of 10% and 69% for predicting no change", "least_change_taken_as_resolved": "17%"}}, "failed": {"Tauc gap, between like materials": "an error in a change of 29%, against a bar of 9% and 24% for predicting no change"}}, "atoms_in_the_cell": {"As": 12, "Ge": 5, "Se": 86}, "density_g_per_cm3": 4.308, "youngs_modulus_gpa": 13.869, "mean_coordination": 2.214, "mean_bond_length_angstrom": 2.389, "formation_energy_ev_per_atom": 0.015, "bulk_modulus_gpa": 10.565, "shear_modulus_gpa": 5.412, "failures": [], "structure_from_the_learned_potential": {"cubic_cell_side_angstrom": 14.591, "positions_angstrom": {"As": [[11.043, 13.32, 1.374], [7.719, 5.662, 1.157], [6.751, 11.26, 4.581], [7.751, 1.21, 8.49], [13.898, 10.882, 13.453], [5.278, 3.776, 7.073], [12.707, 6.169, 4.251], [4.307, 13.09, 1.405], [9.411, 2.732, 4.891], [3.733, 2.821, 3.88], [6.947, 11.024, 10.224], [2.435, 0.141, 5.195]], "Ge": [[4.036, 7.604, 9.589], [1.65, 12.633, 8.449], [12.804, 8.741, 7.096], [13.659, 5.514, 7.563], [6.026, 8.448, 6.761]], "Se": [[12.108, 11.679, 11.995], [9.523, 9.663, 12.001], [8.483, 5.039, 4.869], [11.132, 11.529, 6.126], [7.113, 6.769, 8.052], [13.978, 6.184, 2.18], [5.93, 14.435, 11.041], [7.878, 12.687, 14.315], [8.999, 14.502, 0.787], [2.807, 9.392, 10.587], [2.102, 8.565, 4.289], [11.676, 14.252, 3.563], [14.472, 7.596, 8.349], [6.381, 7.659, 10.111], [7.933, 13.163, 10.595], [1.95, 2.346, 13.606], [14.46, 4.962, 5.422], [13.434, 13.181, 10.766], [7.236, 2.259, 3.95], [9.284, 6.112, 2.956], [12.585, 2.716, 2.55], [0.296, 0.429, 6.191], [7.209, 10.524, 6.868], [6.659, 3.592, 12.2], [10.234, 2.45, 2.605], [5.865, 7.654, 4.528], [12.127, 0.159, 14.375], [2.869, 12.33, 5.323], [7.201, 10.032, 12.485], [14.362, 3.734, 8.968], [4.562, 3.859, 9.407], [13.688, 4.345, 11.148], [9.338, 9.399, 3.802], [8.353, 5.11, 11.205], [13.187, 8.514, 4.731], [10.276, 3.987, 11.711], [12.77, 10.99, 7.822], [4.091, 4.995, 2.95], [10.715, 7.868, 7.847], [12.534, 12.182, 4.311], [1.16, 10.971, 1.641], [5.6, 1.391, 7.375], [11.281, 5.735, 7.075], [13.441, 11.24, 1.249], [2.393, 9.12, 12.875], [10.728, 9.37, 1.953], [9.33, 6.746, 14.303], [4.065, 1.286, 13.359], [6.165, 7.518, 1.343], [8.08, 2.051, 13.192], [3.099, 3.69, 6.059], [9.044, 11.765, 4.004], [4.411, 4.178, 0.73], [4.187, 10.22, 13.905], [4.024, 12.45, 8.469], [0.28, 6.237, 11.834], [1.501, 8.679, 2.041], [12.933, 8.678, 13.699], [3.533, 5.87, 14.025], [0.96, 11.531, 6.465], [4.315, 12.784, 10.825], [6.41, 11.815, 1.359], [7.101, 14.577, 3.35], [8.835, 14.364, 6.865], [9.214, 10.346, 9.678], [13.364, 8.01, 11.475], [10.886, 14.058, 8.088], [1.482, 0.187, 3.003], [10.71, 1.066, 9.798], [5.028, 0.759, 0.858], [9.157, 9.029, 0.214], [5.478, 7.22, 13.73], [12.755, 4.518, 1.048], [14.403, 13.976, 14.277], [0.979, 0.355, 8.429], [4.324, 9.375, 4.076], [2.933, 5.49, 9.698], [0.647, 11.639, 10.354], [9.774, 3.491, 14.024], [0.571, 0.767, 12.547], [10.83, 3.111, 8.631], [5.92, 13.453, 5.139], [8.565, 3.436, 7.883], [3.521, 12.54, 13.796], [3.759, 8.573, 7.445], [1.518, 2.555, 2.968]]}}, "structure_relaxed_by_dft": {"cubic_cell_side_angstrom": 14.588, "positions_angstrom": {"As": [[10.985, 13.255, 1.436], [7.638, 5.67, 1.21], [6.763, 11.262, 4.622], [7.852, 1.272, 8.521], [13.741, 10.701, 13.44], [5.361, 3.766, 7.111], [12.714, 6.343, 4.129], [4.346, 13.007, 1.451], [9.439, 2.822, 4.938], [3.739, 2.79, 3.907], [6.96, 11.084, 10.203], [2.317, 0.112, 5.209]], "Ge": [[4.191, 7.652, 9.634], [1.587, 12.581, 8.449], [12.794, 8.776, 7.039], [13.729, 5.562, 7.425], [6.093, 8.409, 6.737]], "Se": [[12.022, 11.611, 11.936], [9.505, 9.69, 12.014], [8.438, 5.105, 4.918], [11.016, 11.564, 6.248], [7.178, 6.715, 8.005], [13.941, 6.309, 2.026], [5.826, 14.483, 11.043], [7.856, 12.68, 14.3], [8.956, 14.473, 0.824], [2.958, 9.476, 10.584], [2.147, 8.538, 4.287], [11.678, 14.234, 3.609], [14.524, 7.641, 8.226], [6.554, 7.673, 10.081], [7.87, 13.253, 10.579], [1.874, 2.188, 13.871], [14.487, 5.101, 5.23], [13.4, 13.117, 10.748], [7.244, 2.248, 4.065], [9.228, 6.138, 2.98], [12.46, 2.793, 2.366], [0.147, 0.297, 6.196], [7.367, 10.424, 6.832], [6.831, 3.615, 12.043], [10.124, 2.594, 2.578], [5.835, 7.642, 4.512], [12.084, 0.003, 14.383], [2.839, 12.287, 5.322], [7.16, 9.991, 12.433], [14.564, 3.804, 8.795], [4.58, 3.89, 9.417], [13.825, 4.369, 10.965], [9.357, 9.472, 3.831], [8.612, 5.08, 11.139], [13.223, 8.679, 4.683], [10.47, 3.992, 11.867], [12.691, 10.987, 7.874], [4.295, 4.918, 2.944], [10.726, 7.83, 7.749], [12.429, 12.157, 4.402], [1.121, 10.927, 1.659], [5.649, 1.389, 7.5], [11.345, 5.705, 6.961], [13.389, 11.026, 1.301], [2.372, 9.167, 12.836], [10.641, 9.367, 1.912], [9.206, 6.753, 14.28], [3.994, 1.18, 13.459], [6.064, 7.546, 1.343], [8.108, 2.085, 13.192], [3.18, 3.694, 6.099], [9.04, 11.847, 4.001], [4.41, 4.103, 0.704], [4.147, 10.192, 13.964], [3.982, 12.466, 8.456], [0.337, 6.297, 11.693], [1.61, 8.645, 2.026], [12.697, 8.516, 13.537], [3.392, 5.829, 14.124], [0.934, 11.466, 6.447], [4.279, 12.762, 10.82], [6.456, 11.735, 1.344], [7.159, 14.561, 3.462], [8.915, 14.428, 6.877], [9.26, 10.488, 9.704], [13.316, 7.992, 11.317], [10.946, 14.072, 8.148], [1.488, 0.223, 2.956], [10.725, 1.137, 9.822], [5.054, 0.689, 0.91], [8.981, 9.005, 0.252], [5.328, 7.161, 13.754], [12.632, 4.655, 0.943], [14.347, 13.759, 14.3], [0.877, 0.294, 8.418], [4.338, 9.427, 4.088], [3.007, 5.588, 9.75], [0.628, 11.58, 10.39], [9.782, 3.516, 14.138], [0.516, 0.695, 12.681], [10.903, 3.129, 8.588], [5.893, 13.446, 5.19], [8.614, 3.515, 7.864], [3.482, 12.535, 13.851], [3.854, 8.598, 7.481], [1.492, 2.591, 3.083]]}}, "run_times": ["melt and quench on a learned NEP in LAMMPS, and an anneal on PET-MAD-S 1.6, 6 runs (97 to 104 atoms): 805 to 894 s each on 4 vCPUs (AMD EPYC).", "r²SCAN+rVV10 relaxation in VASP, 6 runs (97 to 104 atoms): 435 to 1,487 s each on 16 vCPUs (AMD EPYC, Intel Xeon).", "r²SCAN response to a field in VASP, 4 runs (97 to 104 atoms): 1,199 to 3,640 s each on 16 vCPUs (AMD EPYC, Intel Xeon).", "r²SCAN+rVV10 force constants in VASP, 4 runs (97 to 104 atoms): 363 to 674 s each on 16 vCPUs (AMD EPYC, Intel Xeon).", "r²SCAN+rVV10 elastic constants in VASP, 6 runs (97 to 104 atoms): 685 to 1,246 s each on 16 vCPUs (AMD EPYC, Intel Xeon).", "HSE06 levels in VASP, 4 runs (97 to 104 atoms): 253 to 262 s each on 16 vCPUs (AMD EPYC, Intel Xeon).", "r²SCAN optical spectrum in VASP, 4 runs (97 to 104 atoms): 484 to 869 s each on 16 vCPUs (AMD EPYC, Intel Xeon)."]}